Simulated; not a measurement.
{"formula": "K2RuO2F4", "space_group": "C2/m", "property": "spin–orbit splittings at the band edges", "method": {"name": "r²SCAN with spin–orbit coupling", "program": "dft", "known_error": "In our tests on 11 semiconductors with no atom heavier than tellurium, r²SCAN's split-off energies were typically 5% under the measured ones (in Carrier and Wei, arXiv:cond-mat/0403409), while its gaps are usually too narrow, and its spin splittings have had only one test against measurement (Sakano et al., arXiv:1205.3005)."}, "notes": ["The bands, and so the gap, were made self-consistent with spin–orbit coupling, with no atom moved.", "The crystal has an inversion, which with time reversal keeps every level twofold, so no band's spins are split.", "Coordinates of k are in the reciprocal axes of the conventional cell.", "The remaining notes are on the crystal's structure and ground state.", "The gap in r²SCAN is typically 20 to 30% too narrow, by our tests."], "structure": {"cell": {"a": 9.631, "b": 5.915, "c": 4.608, "beta": 91.65}, "sites": [["K", "4i", 0.3404, 0, 0.7051], ["Ru", "2a", 0, 0, 0], ["O", "4i", 0.1347, 0, 0.2503], ["F", "8j", 0.0935, 0.2451, 0.7886]], "relaxed_in": "r²SCAN", "starting_structure": "a calculated one from the Alexandria database"}, "values": {"r²SCAN_gap_without_the_coupling_eV": 1.45, "r²SCAN_gap_with_the_coupling_eV": 1.45, "valence_top_at": "near k = (0, 0.5, 0.25)", "conduction_bottom_at": "zone-boundary point k = (0.5, 0.5, −0.5)", "valence_spin_splitting_meV": 0, "valence_spin_splitting_coefficient_α_eV_Å": 0, "conduction_spin_splitting_meV": 0, "conduction_spin_splitting_coefficient_α_eV_Å": 0}, "ground_state": {"method": "r²SCAN", "program": "dft", "energy_above_hull_meV_per_atom": 10, "magnetic_order": "none"}, "notes_on_the_results": {"notes": ["Without the coupling, neither edge is a threefold level that lies clear of the other bands, so no split-off energy is given."]}, "run_times": {"this_property": ["r²SCAN+SOC single point with band energies (9 atoms, 72 k-points, with a search for the band edges over many further k-points): 12 s on 16 vCPUs (Intel Xeon)."]}}